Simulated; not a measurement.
{"formula": "Sc3Ir2Pd", "space_group": "P4/mmm", "property": "optical response and colour of a metal", "method": {"name": "r²SCAN", "program": "dft", "known_error": "In our tests on 21 metals, its reflectance near 633 nm missed the measured one by 4 percentage points in the median, but by 19 to 28 in copper, TiN and AuAl₂, and in an earlier test by 38 in VN."}, "notes": ["The spectrum is that of independent particles, without local fields or spin–orbit coupling. The free electrons' damping isn't calculated, but taken as 0.1 eV. The transitions between bands are smeared by 0.1 eV, and their lifetimes, which would smooth peaks and dips, are left out.", "A reflectance is a flat surface's at normal incidence, and the colour is that of its mirror reflection in daylight. They and ε are means over polarisations. The film is free-standing and has that mean ε, and the sunlight is AM1.5G. The sphere is far smaller than the wavelength, and a value for a range is a mean over photon energy.", "The lowest plasmon is taken as the first energy at which ε₁ rises through zero with an ε₂ under 2, or under 5 if that zero is sharp. The strongest peak of energy loss can lie far higher. Over 8 eV ε₁ often grazes zero, so the plasmon can be many eV wide, and another zero could have counted. Its energy hasn't been tested against measurement."], "structure": {"cell": {"a": 3.162, "c": 10.203}, "sites": [["Sc", "1a", 0, 0, 0], ["Sc", "2g", 0, 0, 0.3254], ["Ir", "2h", 0.5, 0.5, 0.1655], ["Pd", "1d", 0.5, 0.5, 0.5]], "relaxed_in": "r²SCAN", "starting_structure": "a calculated one from the Alexandria database"}, "values": {"unscreened_plasma_energy_of_free_electrons_eV": 4.76, "least_unscreened_plasma_energy_over_polarisations_eV": 3.33, "polarisation_of_plasmon_and_onset": "along c", "lowest_plasmon_eV": 11.65, "interband_onset_eV": null, "reflectance_percent": {"450 nm": 34, "550 nm": 48, "633 nm": 60, "650 nm": 62}, "permittivity_at_633_nm": {"ε1": -6.7, "ε2": 12}, "interband_ε2": {"0.5 eV": 83, "0.75 eV": 48, "1 eV": 35, "1.25 eV": 34, "1.5 eV": 22, "2 eV": 11, "3 eV": 7.6, "5 eV": 16}, "plasmonic_quality_−ε1/ε2_at_633_nm": 0.56, "colour_CIELAB": {"L*": 76, "a*": 4, "b*": 17, "C*": 17}, "sunlight_absorbed_by_an_opaque_piece_percent": 39, "daylight_through_a_10_nm_film_percent": 40, "width_of_hyperbolic_range_eV": 0.0, "absorption_of_a_small_sphere_in_water_um2_per_um3": {"400 to 700 nm": 23, "700 to 1350 nm": 4.8}, "mean_interband_ε2_from_800_to_2500_nm": 42}, "ground_state": {"method": "r²SCAN", "program": "dft", "energy_above_hull_meV_per_atom": 7, "magnetic_order": "none"}, "notes_on_the_results": {"notes": ["The free electrons' plasma energy is 4.76 eV (3.3 across c and 6.8 along c). The plasmon is given for light polarised along c, where the crystal conducts best. That polarisation's ε₁ first rises through zero at 2.60 eV, but with an ε₂ of 5.0 that is too damped to count as a plasmon. With such a loss a zero counts only if its width is under a fifth of its energy, and this one's width is 0.89 eV. The lowest zero that is sharp, or has little loss, is the plasmon at 11.65 eV.", "Up to 8 eV, the mean ε₂ of the transitions between bands has local peaks of 84 at 0.5 eV and 19 at 4.6 eV. For light polarised along c, the ε₂ of the transitions between bands is already over 1 at 0.3 eV, the lowest energy that is looked at, so no onset is given. A clear window, in which it stays under 1 just above the plasmon, is looked for only where the plasmon lies under 5 eV.", "At 633 nm, depending on the polarisation, it reflects 58% across c and 65% along c, a contrast of 7 points.", "Between 0.5 and 5 eV, a small sphere of it in water absorbs with its most prominent peak at 2.46 eV, where its cross-section for each volume is 28 μm² per μm³ and ε is −1.5 + 5.6i for the polarisation that absorbs most. The sphere's plasmon needs ε₁ near −3.5 and a small ε₂.", "From 0.33 eV to 0.56 eV, ε₁ is negative for one polarisation and positive for another, and that is the widest of several such stretches. But to count as hyperbolic it has to be larger in size than ε₂ in both, and no such range is 0.05 eV wide. Within that stretch it comes nearest at 0.42 eV, where ε is 31 + 100i across c and −219 + 99i along c."]}, "run_times": {"this_property": ["r²SCAN single point with independent-particle optics (6 atoms, 588 k-points, 147-point k-mesh for the optics, 105 bands, k·p interpolation between the k-points): 53 s on 4 vCPUs (AMD EPYC)."]}}